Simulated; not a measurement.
{"fragment": "SiCl2CH3", "formula": "SiCH3Cl2", "face": "Ni(111)", "about": "Part of a network of reactions for the thermal atomic layer deposition of Ni on itself. The slab was cut from the crystal at rev-vdW-DF2's lattice (a = 3.497 Å), and is 6.1 Å thick, with its lowest 50% of atoms held. It's a magnet in rev-vdW-DF2, with up to 0.7 μB on an atom, and the learned potentials that proposed its structures take no spin. In rev-vdW-DF2's tests of this slab with Cl, CO and an adatom, a finer k-mesh than the energies' moved an energy of adsorption by up to 0.01 eV (0.8%), a wider cell (where the site was the same) by 0.007 eV (0.4%), and more held layers by 0.01 eV (0.6%), where the percentages are of those energies' mean size. r²SCAN+rVV10 makes the clean slab a stronger magnet than rev-vdW-DF2 does (0.81 μB an atom against 0.65), and can stand apart on it: counted from CH₄ and H₂, it puts a C atom 0.48 eV higher, against at most 0.13 on the pure metals without spin.", "method": "Plane-wave PAW DFT. rev-vdW-DF2 made the structures and vibrations, from starts that learned potentials proposed, and r²SCAN+rVV10, optB88-vdW and RPBE are single points on those structures. optB88-vdW is close kin to rev-vdW-DF2, so their agreement shows little, and RPBE has no dispersion, so it binds large fragments too weakly. A star marks what is adsorbed. Each fragment is alone in its cell on a clean face, where a film that grows is crowded and rough. Energies are electronic, with no zero-point energy unless they say so. The slab is Ni64, with its lowest 32 atoms held, in a cell of 0.85 nm² by 22.5 Å, with a dipole correction. Its k-mesh is 2×2 shifted for structures and 3×3 shifted for energies, which are extrapolated from a Gaussian smearing of 0.2 eV. Each energy had a search for lower electronic states. rev-vdW-DF2's also tested for a magnet, and the other methods have spin only where it found one. Free molecules and solids were relaxed in rev-vdW-DF2 too, in cells and meshes of their own, and each method has one cutoff for them and the slab. Atoms count as bonded within 1.22 times the sum of their covalent radii plus 0.1 Å, and hollows of different stacking aren't told apart. Wavenumbers are with the slab held still, so by the reduced mass the stretch of a bond to one of its atoms is too low, by up to about half where that atom is much the lighter.", "search": "The learned potential PET-MAD relaxed 112 starts, which were made by docking it at random sites. It then tried 64 changes to the lowest. Another learned potential relaxed 144 more starts. DFT relaxed 5 of the proposed structures.", "known_errors": ["Against 9 binding energies of H, O and small molecules on Ru, Rh and Ir, derived from measurements, the mean absolute error was 0.33 eV (29% of the mean size) in rev-vdW-DF2, 0.49 (43%) in r²SCAN+rVV10, 0.33 (29%) in optB88-vdW and 0.29 (25%) in RPBE. In rev-vdW-DF2, all of them were too strong. RPBE's error is mostly that of NH₃ and two alkanes, which it binds too weakly or not at all. In rev-vdW-DF2, 7 differences between them of over 0.2 eV (0.61 on average) were 25% off, and 100% had the right sign. So rev-vdW-DF2 missed our pass mark (0.2 eV and 25%, with differences under 50% off and 85% right in sign). Trends between faces are barely tested. No measured case had a halogen, a precursor or a large ligand, or was on Mo or a compound.", "A random 75 early fragments were searched again, about three times as hard and from another seed. In rev-vdW-DF2 that found a state over 0.1 eV lower (3% of a mean formation energy) in 6 of them, by at most 0.8 eV. The larger ones among them had had about 50 to 65 starts on PET-MAD, where later ones have 112."], "first_starts_that_became_something_else_on_PET-MAD": {"SiCH3* + 2 Cl*": 41, "SiClCH3* + Cl*": 33}, "formation_energy_eV": {"reaction": "CH4(g) + SiH4(g) + 2 HCl(g) → SiCl2CH3* + 3.5 H2(g)", "rev-vdW-DF2": -2.91, "r²SCAN+rVV10": -3.22, "optB88-vdW": -2.93, "RPBE": -1.45, "range": "1.77 eV, 67% of their mean size (0.31 eV without RPBE)", "signs": "agree"}, "in_rev-vdW-DF2": {"bonded": "Si to 3 Ni; Cl to 1 Ni (×2)", "bonds_to_the_slab_Å": {"Si5–Ni(s)": [2.19, 2.5, 2.53], "Cl6–Ni(s)": [2.42], "Cl7–Ni(s)": [2.41]}, "own_bonds_Å": {"C1–H2": 1.1, "C1–H3": 1.1, "C1–H4": 1.1, "C1–Si5": 1.88, "Si5–Cl6": 2.2, "Si5–Cl7": 2.2}, "bader_charge_e": -0.0, "bader_charges_e": {"C1": -0.7, "H2": 0.04, "H3": 0.03, "H4": 0.04, "Si5": 1.91, "Cl6": -0.66, "Cl7": -0.66}, "work_function_eV": {"clean": 5.33, "with_it": 4.84}, "d_band_centre_of_the_bonded_atoms_when_clean_eV": -1.46, "moment_of_the_cell_μB": {"clean": 41.45, "with_it": 40.68}, "largest_move_of_a_slab_atom_Å": 0.13, "wavenumbers_cm-1": "35 42 44 108 112 146 162 169 199 283 359 371 679 771 773 1220 1388 1394 2941 3029 3033", "poses_and_their_eV_above_it_on_the_structures_mesh": [["Si to 3 Ni; Cl to 1 Ni (×2)", 0.0], ["Si to 1 Ni; Cl to 1 Ni (×2)", 0.08]], "structure_Å": "C1 0.00 0.00 3.39; H2 -0.88 0.66 3.32; H3 -0.02 -0.54 4.35; H4 0.91 0.61 3.33; Si5 -0.03 -1.20 1.95; Cl6 -1.70 -2.51 2.51; Cl7 1.62 -2.56 2.50; Ni(s) -1.32 -2.38 0.13; Ni(s) -0.06 -0.20 0.00; Ni(s) 1.21 -2.38 0.13"}, "run_times": ["a search for a fragment's poses with the learned potential PET-MAD (71 atoms): 478 s on 16 vCPUs (Intel Xeon).", "relaxations with a learned potential, and not DFT (71 atoms): 17 s on one shared H100.", "rev-vdW-DF2 relaxation of a slab, 6 runs (64 to 71 atoms): 78 to 714 s each on 16 vCPUs (AMD EPYC, Intel Xeon).", "rev-vdW-DF2 single point on a slab, with a search for lower electronic states, 3 runs (64 to 71 atoms): 145 to 316 s each on 16 vCPUs (AMD EPYC, Intel Xeon).", "r²SCAN+rVV10 single point on a slab, with a search for lower electronic states, 2 runs (64 to 71 atoms): 550 to 581 s each on 16 vCPUs (AMD EPYC, Intel Xeon).", "optB88-vdW single point on a slab, with a search for lower electronic states, 2 runs (64 to 71 atoms): 158 to 266 s each on 16 vCPUs (AMD EPYC).", "RPBE single point on a slab, with a search for lower electronic states, 2 runs (64 to 71 atoms): 105 to 316 s each on 16 vCPUs (AMD EPYC, Intel Xeon).", "rev-vdW-DF2 force constants of an adsorbate by finite differences in the DFT code, 2 runs (71 atoms): 645 to 1,673 s each on 16 vCPUs (Intel Xeon)."]}